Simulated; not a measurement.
{"formula": "HgZn3Se4", "space_group": "Pmn2_1", "property": "point defect", "of": {"defect": "Zn vacancy", "site": ["Zn", "2a", 0, 0.8261, 0.4948]}, "method": {"name": "HSE06 supercell at one k-point, with the atoms held where r²SCAN+rVV10 left them after a search in PBEsol, and corrected for its size", "program": "VASP 6.6.1, with our DFT code for the band gap and the permittivities, and pydefect 0.10.1 for the correction", "known_error": "This sort of defect wasn't checked systematically, but donors' levels deeper than 0.1 eV were 0.3 eV from measured ones on average, and anion vacancies' 0.5 eV."}, "notes": ["Charges from +4 to −2 were calculated, in a supercell of 48 atoms whose images lie 9.7 Å apart. There, at one mean-value k-point, away from Γ, VASP relaxed 34 defect structures with PBEsol, and then, with r²SCAN+rVV10, the best at each charge that the defect held. A relaxation stops, often at its first step in the second functional, once it is predicted to gain under 4 meV more in the first or 8 meV in the second, and that gain is counted. One that runs out of steps may have up to 50 meV left. The size correction (after Kumagai and Oba) uses a static permittivity of 10.9 to 11.7 by axis. Of two sites it is on the one that is lowest at a charge of −2, by 0.02 eV in PBEsol. Its other charges were started only there, and on another site its levels may differ.", "Only the nearest neighbours are listed, so longer bonds may be left out.", "The remaining notes are on the crystal's structure and ground state.", "Without spin–orbit coupling, a narrow gap in r²SCAN+rVV10 of a compound of Sb, Te, Hg or Tl can be too wide as well as too narrow."], "caution": "Some of these results are doubtful; see the notes after them.", "structure": {"cell": {"a": 8.127, "b": 7.031, "c": 6.69}, "sites": [["Hg", "2a", 0, 0.1651, 0], ["Zn", "2a", 0, 0.8261, 0.4948], ["Zn", "4b", 0.2495, 0.3357, 0.4927], ["Se", "2a", 0, 0.161, 0.3953], ["Se", "2a", 0, 0.8109, 0.86], ["Se", "4b", 0.2364, 0.6579, 0.3583]], "relaxed_in": "r²SCAN+rVV10", "starting_structure": "a calculated one from the Alexandria database"}, "values": {"host_band_gap_eV": 1.69, "stable_charges": [2, 0, -2], "transition_levels": [{"charges": "+2/0", "above_valence_band_eV": 0.19, "below_conduction_band_eV": 1.51}, {"charges": "0/-2", "above_valence_band_eV": 0.73, "below_conduction_band_eV": 0.96}]}, "ground_state": {"method": "r²SCAN+rVV10", "program": "our DFT code", "energy_above_hull_meV_per_atom": 15, "magnetic_order": "none"}, "notes_on_the_results": {"notes": ["VASP then ran HSE06 on six of the defect's structures and on the perfect cell, with the atoms held. Those are the states that were stable in r²SCAN or might become so, and the hybrid hasn't tested any other charge. The valence-band top is the perfect cell's highest level, moved by r²SCAN's step from its k-point to the true top, and the gap of 1.7 eV is HSE06's by our DFT code. These values leave out spin–orbit coupling, which narrows the ground state's gap by 0.10 eV.", "As the Fermi level rises through the gap, the defect's charge goes from +2 to 0, then −2. (+2/0) lies 0.19 eV above the valence-band top and 1.51 eV below the conduction-band bottom. It takes more than one electron at once (negative U), and there the charge +1 lies 0.70 eV higher. (0/−2) lies 0.73 eV above the valence-band top and 0.96 eV below the conduction-band bottom. It takes more than one electron at once (negative U), and there the charge −1 lies 0.19 eV higher.", "Counting from the valence-band top, the study from r²SCAN+rVV10's energies, in the same gap, has (+2/0) at 0.04 eV; (0/−2) at 0.58 eV.", "At a charge of −2, its 4 nearest Se (at first 2.44 Å away) move about 0.15 Å inwards. At a charge of 0, its 4 nearest Se (at first 2.44 Å away) move by 0.1 to 0.5 Å inwards, and two Se have formed a bond of 2.43 Å. At a charge of +2, one Se atom nearby moves 1.8 Å towards the site, and then has 2 Se at 2.40 Å and 1 Zn at 2.77 Å.", "At a charge of 0 or above, the vacancy's holes can bond the anions around it in many ways. So further starting structures brought those anions together, or moved one towards the empty site. The most promising new structures, if any, were also relaxed in r²SCAN+rVV10, and count where it finds them clearly lower. A still lower one isn't ruled out. That near the valence-band top, and at so high a charge, (+2/0) may not lie in the gap at all, given the error of the correction for the cell's size."]}, "run_times": {"this_property": ["Our DFT code, r²SCAN single point, 2 runs (16 atoms): 26 s (36 k-points) and 62 s (96 k-points) on 4 vCPUs (Intel Xeon).", "Our DFT code, r²SCAN single point with band energies (16 atoms, 36 k-points, bands at 72 k-points): 19 s on 16 vCPUs (AMD EPYC).", "Our DFT code, r²SCAN single point with band energies, 2 runs (16 atoms): 12 s (36 k-points, bands at 5 k-points) and 51 s (54 k-points, bands at 4 k-points) on 4 vCPUs.", "Our DFT code, HSE06 single point (16 atoms, 54 k-points): 4.9 min on 16 vCPUs (AMD EPYC).", "Our DFT code, r²SCAN DFPT Γ-point phonons, permittivity and Born charges with their ground state (16 atoms, 72 k-points, 150-point k-mesh for the density and further k-points of its own for the field's response): 16 min on 4 vCPUs (Intel Xeon 6975P-C).", "pydefect, finite-size charge corrections, 36 runs: 2 to 3 s each on 4 vCPUs, summing to 88 s.", "Its runs, timed or not, include those on the perfect crystal, and the semilocal search for the defect's structures."]}}